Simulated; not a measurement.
{"material": "amorphous SrTiO₃", "defect": "In in place of Sr", "method": "These results are calculated by density functional theory, in the hybrid HSE06 unless a key names another functional. The film is modelled by 6 periodic cells, with no surface, which were chosen from 8 for a low energy and a wide gap. First the learned potential PET-MAD-S 1.6 quenched them from the melt at about 60 K/ps, with springs to keep hot anions from pairing. r²SCAN then aged each by keeping whichever of over 100 local disturbances lowered it, and r²SCAN+rVV10 relaxed it to zero stress. Plain r²SCAN then relaxed its atoms once more. Each site is a random Sr atom of a cell. The film only relaxes about the defect, and isn't melted or annealed with it, so an impurity that was there during growth may be bonded otherwise. Our plane-wave PAW DFT code relaxed each charge at fixed volume and spin, first in r²SCAN (500 eV) from distorted starts and from the neighbouring charges' structures, and then in HSE06 (450 eV) from the best of those, at Γ. Spin–orbit coupling and zero-point motion are left out. Charged cells have Kumagai and Oba's correction, and vertical levels that of Gake et al., both in our own code, with the film's dielectric constants from perturbation theory in r²SCAN, at Γ in one to three of its cells.", "known_error": "In our tests, mostly on vacancies, H and main-group guests in oxides and nitrides, a site's thermodynamic level in HSE06 moved by 0.05 eV in VASP at the same structures (root mean square), by 0.2 in a cell four times as large, and by 0.2 with 60% more starts, which moved a mean of six sites by 0.1. Most hardly moved, and a few by 1 eV or more. Those starts moved HSE06's vertical levels by 0.4 eV, and formation energies in both HSE06 and r²SCAN by 0.2, apart from two sites in Si₃N₄. Where we compared them, HSE06's gaps of such cells lay from about 1.5 eV under measured ones (SiO₂ and AlN) to about 1 over (Nb₂O₅), so whether a level near an edge is in a real film's gap isn't settled.", "check_against_measurements": "In HSE06, eleven vertical levels in amorphous oxides were 0.9 eV from measured absorption, photoemission and detrapping energies (root mean square), which misses our bar of 0.6, though an absorption also has the attraction that these leave out. The error in a change was 1.2 eV, against 2.1 for predicting none. HSE06's thermodynamic levels in two silicate glasses failed against redox potentials in melts: under 80% of pairs were in order, and changes were worse than predicting none. A melt compensates each charge and these cells don't, and the errors follow the defect's charge, by about 1 eV for each unit.", "definitions": "A level is the Fermi level at which two relaxed charges are equal in energy, whatever barrier lies between them. A vertical level keeps the atoms of its first charge, and has no attraction between electron and hole. Each method's edges are its own highest filled and lowest empty levels of the same cell with nothing added. They can be tail states, and they and the film's own traps can lie on the miscoordinated atoms that a fast quench leaves. U is the level at which a charge gains an electron less that at which it loses one. It is given only at sites where every carrier is on or beside the defect, and the spin on the In changes in both steps with no bond between anions made or broken, so its mean needn't be the difference of the mean levels. A carrier counts as spread if under about half of it lies in a sphere of 15 atoms' volume. So small a cell can't hold a shallow, hydrogen-like state. A state with no unpaired electron is spin-restricted. Each method has its own state of each charge, which is the lowest that it found, except that one with a spread carrier has to be 0.7 eV lower to count, and one with a carrier trapped elsewhere 0.5 eV. Charges that weren't tried can be lower, as the film itself can trap further carriers. A bond is any contact within 0.45 Å of the covalent radii's sum that no third atom bridges at over 80°. Formation energies have the Fermi level at the method's own valence edge, and exchange atoms with tetragonal In and fcc Sr. They leave out what the glass itself gained, where undoing the defect shows a gain. If the In held all the change, its formal valence would be the charge plus 2. An atom's spin or share is that in its Voronoi cell.", "charges_tried": ["+1", "0", "−1"], "site": "2 of 6", "place_angstrom": [2.33, 0.44, 1.95], "bonds_of_the_Sr_that_was_there_in_r2scan": "O at 2.48, O at 2.48, O at 2.50, O at 2.50, O at 2.54, O at 2.62, O at 2.77, O at 2.83 Å", "the_host_cells_atoms_by_number_of_bonds_in_r2scan": {"O": {"3": 7, "4": 38, "5": 17, "6": 1}, "Sr": {"6": 3, "7": 11, "8": 7}, "Ti": {"5": 13, "6": 8}}, "structure_before_relaxing_made_from_the_r2scan_host": {"lattice_angstrom": [[11.534, 0.091, -0.098], [0.096, 11.229, 0.126], [-0.103, 0.135, 11.488]], "positions_angstrom": {"O1": [8.38, 7.95, 10.13], "O2": [4.61, 2.37, 6.83], "O3": [7.2, 2.28, 3.67], "O4": [6.76, 10.89, 2.74], "O5": [7.69, 5.24, 9.97], "O6": [11.36, -0.36, 6.58], "O7": [10.7, 9.31, 10.95], "O8": [5.67, 4.85, 3.62], "O9": [4.94, 5.02, 6.46], "O10": [11.54, 4.86, 2.62], "O11": [4.14, 9.87, 1.78], "O12": [8.51, 5.2, 7.33], "O13": [3.15, 4.48, 2.19], "O14": [4.56, 5.57, 9.33], "O15": [10.23, 6.51, 8.68], "O16": [1.41, 1.75, 7.36], "O17": [5.02, 7.64, 6.05], "O18": [3.76, 7.0, 0.78], "O19": [5.46, 4.65, 0.82], "O20": [0.33, 8.1, 3.6], "O21": [6.53, 7.17, 8.21], "O22": [9.81, 6.85, 0.97], "O23": [11.4, 7.83, 6.53], "O24": [1.62, 9.09, 1.48], "O25": [8.96, 10.91, 8.82], "O26": [3.19, 9.41, 5.49], "O27": [11.47, 4.99, 6.57], "O28": [7.62, 8.98, 4.73], "O29": [4.01, 6.8, 3.72], "O30": [1.6, 4.91, 4.54], "O31": [1.08, 2.58, 1.64], "O32": [8.16, 2.4, 9.45], "O33": [10.43, 3.26, 4.6], "O34": [7.47, 1.26, 6.22], "O35": [4.3, 1.91, 1.58], "O36": [8.81, 4.68, 2.22], "O37": [8.95, 0.12, 3.73], "O38": [-1.6, 1.86, 7.68], "O39": [2.69, 11.01, 11.24], "O40": [9.75, 9.31, 2.16], "O41": [7.08, 6.46, 5.16], "O42": [8.62, 1.1, 1.15], "O43": [3.93, 11.09, 7.53], "O44": [9.85, 6.05, 4.87], "O45": [2.6, 3.55, 10.88], "O46": [1.91, 8.58, 10.61], "O47": [6.22, 7.1, 2.01], "O48": [0.29, 2.51, 9.98], "O49": [0.62, 5.16, 0.01], "O50": [7.99, 9.84, 0.37], "O51": [10.23, 3.5, 0.21], "O52": [2.38, 2.31, 4.07], "O53": [5.19, 2.52, 10.67], "O54": [3.86, 8.23, 8.31], "O55": [6.14, 9.72, 6.91], "O56": [5.38, 0.42, 4.87], "O57": [0.51, 10.89, 3.69], "O58": [8.76, 8.02, 7.04], "O59": [0.46, 11.06, 9.52], "O60": [2.68, 6.05, 7.46], "O61": [5.0, 9.24, 10.86], "O62": [0.21, 11.08, 0.99], "O63": [6.3, 0.81, 8.45], "Sr64": [5.18, 9.21, 3.76], "Sr65": [6.05, 3.64, 8.62], "Sr66": [1.92, 0.25, 5.49], "Sr67": [8.41, 7.09, 3.1], "Sr68": [1.54, 6.69, 1.9], "Sr69": [2.83, 1.34, 9.32], "Sr70": [2.2, 6.3, 9.93], "Sr71": [10.47, 1.81, 2.69], "Sr72": [7.65, 3.33, 0.41], "Sr73": [10.14, 9.52, 5.13], "Sr74": [10.64, 9.05, 8.55], "Sr75": [5.95, 6.85, 10.92], "Sr76": [9.91, 0.92, 10.69], "Sr77": [8.11, 4.1, 5.07], "Sr78": [2.45, 3.83, 6.55], "Sr79": [1.92, 7.34, 5.42], "Sr80": [4.8, 2.63, 3.85], "Sr81": [10.02, 4.0, 8.96], "Sr82": [5.58, 0.08, 0.41], "Sr83": [6.84, 9.65, 9.26], "Ti84": [10.31, 6.44, 6.81], "Ti85": [1.03, 10.15, 11.15], "Ti86": [4.27, 9.33, 6.96], "Ti87": [4.43, 6.47, 7.77], "Ti88": [-0.35, 4.73, 4.76], "Ti89": [0.15, 9.56, 2.52], "Ti90": [4.87, 5.97, 2.19], "Ti91": [7.12, 8.12, 6.22], "Ti92": [3.61, 8.89, 0.33], "Ti93": [4.18, 3.4, 11.87], "Ti94": [9.34, 8.48, 0.13], "Ti95": [5.41, 0.78, 6.79], "Ti96": [8.18, 6.44, 8.71], "Ti97": [11.46, 0.96, 7.76], "Ti98": [0.76, 3.48, 11.42], "Ti99": [7.25, 0.69, 4.36], "Ti100": [10.25, 5.04, 1.25], "Ti101": [8.2, 1.19, 8.06], "Ti102": [8.43, 10.74, 2.06], "Ti103": [5.31, 6.03, 5.0], "Ti104": [1.8, 3.7, 3.04], "In105": [2.33, 0.44, 1.95]}}, "gap_in_hse06_ev": 5.0, "gap_in_r2scan_ev": 3.65, "levels": [{"charges": "+1/0", "above_valence_edge_in_hse06_ev": 3.89, "below_conduction_edge_in_hse06_ev": 1.11, "above_valence_edge_in_r2scan_ev": 2.97}, {"charges": "0/−1", "above_valence_edge_in_hse06_ev": 3.13, "below_conduction_edge_in_hse06_ev": 1.87, "above_valence_edge_in_r2scan_ev": 2.41}, {"charges": "+1/−1", "above_valence_edge_in_hse06_ev": 3.51, "below_conduction_edge_in_hse06_ev": 1.49, "above_valence_edge_in_r2scan_ev": 2.69}], "vertical_levels": [{"from_charge": "0", "to_charge": "+1", "above_valence_edge_in_hse06_ev": 1.98, "below_conduction_edge_in_hse06_ev": 3.02}, {"from_charge": "0", "to_charge": "−1", "above_valence_edge_in_hse06_ev": 4.48, "below_conduction_edge_in_hse06_ev": 0.52}, {"from_charge": "−1", "to_charge": "0", "above_valence_edge_in_hse06_ev": 1.71, "below_conduction_edge_in_hse06_ev": 3.29}], "u_by_charge_in_hse06_ev": {"0": -0.76}, "states_in_hse06": [{"charge": "+1", "unpaired_electrons": 0, "lowest_of_the_charges_tried_at_fermi_levels": "below 3.51 eV", "formation_energy_in_r2scan_ev": 1.62, "correction_included_in_hse06_ev": 0.08, "bonds_of_the_added_In": "O at 2.13, O at 2.14, O at 2.17, O at 2.18, O at 2.24, O at 2.28 Å", "unpaired_electrons_tried_in_either_method": [0], "starts": {"HSE06": 1, "r²SCAN": 9}, "largest_force_ev_per_angstrom": 0.032, "relaxed_positions_of_atoms_that_moved_over_0.15_angstrom": {"O2": [4.45, 2.44, 7.3], "O4": [6.69, 10.98, 2.91], "O6": [11.45, -0.4, 6.32], "O11": [3.91, 10.05, 1.77], "O12": [8.37, 5.04, 7.46], "O20": [0.63, 8.38, 3.69], "O22": [10.12, 6.91, 1.06], "O24": [1.52, 8.94, 1.2], "O25": [8.84, 10.84, 8.9], "O26": [3.34, 9.42, 5.45], "O28": [7.67, 8.78, 4.55], "O30": [1.48, 5.03, 4.53], "O31": [1.25, 2.5, 1.67], "O34": [7.32, 1.52, 6.34], "O35": [4.07, 1.82, 1.46], "O36": [8.75, 4.76, 1.93], "O37": [8.8, 0.19, 3.99], "O38": [-1.61, 1.69, 7.66], "O40": [10.28, 10.08, 2.56], "O42": [8.51, 0.82, 1.11], "O46": [2.07, 8.69, 10.38], "O47": [6.04, 7.1, 2.06], "O50": [8.21, 9.15, 1.19], "O51": [10.36, 3.28, 0.38], "O52": [2.48, 2.59, 4.28], "O54": [4.14, 8.33, 8.3], "O55": [6.3, 9.69, 6.75], "O56": [5.24, 0.68, 5.02], "O57": [1.35, 11.19, 3.34], "O58": [8.82, 7.95, 6.89], "O59": [0.44, 10.99, 9.35], "O61": [5.07, 9.26, 11.03], "O62": [0.5, 11.21, 0.83], "Sr64": [5.12, 9.15, 3.62], "Sr66": [2.21, 0.34, 5.39], "Sr67": [8.25, 6.93, 2.99], "Sr71": [10.57, 1.66, 2.67], "Sr73": [10.16, 9.41, 5.02], "Sr77": [8.11, 3.98, 5.25], "Sr80": [4.78, 2.64, 3.59], "Sr81": [10.16, 3.91, 8.74], "Sr83": [6.7, 9.54, 9.14], "Ti85": [1.03, 10.09, 10.95], "Ti86": [4.44, 9.36, 6.87], "Ti89": [0.54, 9.75, 2.54], "Ti90": [4.72, 5.95, 2.25], "Ti91": [7.17, 8.05, 6.08], "Ti94": [9.44, 8.31, 0.12], "Ti95": [5.35, 0.98, 6.92], "Ti97": [11.49, 0.86, 7.55], "Ti99": [7.13, 0.82, 4.47], "Ti102": [8.43, 10.68, 2.35], "In105": [2.35, 0.56, 1.48]}}, {"charge": "0", "unpaired_electrons": 1, "carriers": "on or beside the defect", "formation_energy_in_r2scan_ev": 4.59, "bonds_of_the_added_In": "O at 2.19, O at 2.26, O at 2.29, O at 2.39, O at 2.43 Å", "atoms_with_most_spin": [{"atom": "In105", "spin": 0.48}], "other_minima": [{"uncorrected_energy_over_this_in_hse06_ev": 0.15, "unpaired_electrons": 1, "carriers": "some trapped elsewhere in the film"}], "unpaired_electrons_tried_in_either_method": [1], "starts": {"HSE06": 2, "r²SCAN": 17}, "largest_force_ev_per_angstrom": 0.036, "relaxed_positions_of_atoms_that_moved_over_0.15_angstrom": {"O2": [4.59, 2.38, 7.08], "O20": [0.46, 8.2, 3.6], "O24": [1.57, 8.99, 1.32], "O35": [4.15, 1.84, 1.43], "O46": [1.98, 8.66, 10.46], "O50": [7.94, 9.69, 0.53], "O52": [2.42, 2.52, 4.24], "O57": [0.33, 10.91, 3.73], "O62": [0.38, 11.15, 1.02], "Sr66": [1.93, 0.26, 5.29], "Sr80": [4.77, 2.56, 3.63], "Sr81": [10.11, 3.97, 8.83], "In105": [2.37, 0.46, 1.67]}}, {"charge": "−1", "unpaired_electrons": 0, "carriers": "on or beside the defect", "lowest_of_the_charges_tried_at_fermi_levels": "above 3.51 eV", "formation_energy_in_r2scan_ev": 6.99, "correction_included_in_hse06_ev": 0.13, "bonds_of_the_added_In": "O at 2.32, O at 2.38, O at 2.46, Sr at 3.39 Å", "unpaired_electrons_tried_in_either_method": [0, 2], "starts": {"HSE06": 2, "r²SCAN": 20}, "largest_force_ev_per_angstrom": 0.015, "relaxed_positions_of_atoms_that_moved_over_0.15_angstrom": {"O2": [4.63, 2.37, 6.99], "O11": [4.28, 9.7, 1.66], "O30": [1.54, 5.07, 4.53], "O47": [6.24, 6.98, 1.91], "O52": [2.37, 2.57, 4.28], "O53": [5.13, 2.49, 10.53], "O57": [0.2, 10.84, 3.83], "Sr64": [5.1, 9.34, 3.8], "Sr66": [1.87, 0.27, 5.3], "Sr80": [4.73, 2.57, 3.7], "In105": [2.63, 0.22, 2.0]}}]}